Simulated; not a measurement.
{"formula": "Fe3Pu(BO3)4", "space_group": "C2", "property": "magnetic ground state among collinear orders", "method": {"name": "r²SCAN+U (U = 2.5 eV on Fe)", "program": "dft", "known_error": "On oxides and halides with a U in our tests, it told rightly whether a magnet has a net moment or is an antiferromagnet in 158 of 184, missed measured ordered moments by 0.3 μB on average, and gave an order to 10 of 11 that really have none."}, "notes": ["The moments are spins alone, and a site's is that within a sphere whose radius is about 0.4 of its atom's shortest bond.", "A label such as Fe2 counts that element's sites, in the structure's order.", "The values with spin–orbit coupling rest on a further run, with no atom moved and the spins started along c. All the others leave it out. A small change in an actinide's spin doesn't show that the coupling matters little.", "A partly filled 5f shell has several states in r²SCAN, and a calculation can end in one that is up to 0.1 eV per atom above the lowest, with another gap and another ranking of the magnetic orders. An order of the 5f electrons can distort a crystal far more here than it really does: in our tests it strained a cubic one by 3.5%.", "The moments on plutonium are the spins alone, without the orbital moment, which opposes the spin and is usually as large or larger. The real moments on plutonium, and their order, may be quite different, or they may vanish. With five 5f electrons plutonium's real moment is about 1 μB at most, and with six it is zero, so a larger spin here doesn't mean a larger real moment.", "The fillings of the 5f orbitals in these states weren't compared, so some of the difference between them may not be a coupling of the spins.", "r²SCAN puts the filled 5f levels of plutonium too high and the empty ones too low, so the real gap may be much wider than r²SCAN's, as it was by 1.5 to 2 eV in our tests of three dioxides.", "The ground state's band edges weren't searched for again with spin–orbit coupling, so its gap with that may be too wide. The ground state's two gaps alone don't show whether spin–orbit coupling has inverted the bands.", "With spin–orbit coupling a gap in r²SCAN+U is usually too narrow, unless the bands are inverted, so it needn't be nearer the real one than the gap without."], "caution": "Some of these results are doubtful; see the notes after them.", "values": {"magnetic_order": "antiferromagnetic", "kind_of_order_is_decided_in_this_method": true, "net_moment_μB_per_formula_unit": 0.0, "site_moments_μB": {"Fe2": [4.01, -4.01], "Fe1": [4.04, -4.04], "Pu": [4.42, -4.42], "O7": [0.1, -0.1], "O3": [0.12, -0.12], "O4": [0.08, -0.08], "O5": [0.08, -0.08], "O6": [0.06, -0.06]}, "with_spin_orbit": {"sizes_of_spin_moments_μB": {"Fe": 4.02, "Pu": 4.24}}, "without_it_on_the_same_k_points": {"sizes_of_spin_moments_μB": {"Fe": 4.02, "Pu": 4.42}}, "list_of_orders_from_another_structure_or_filling": [{"order": "spins opposed in all of the Fe–Fe pairs at 3.19 Å, all of the Fe–Pu pairs at 3.80 Å and all of the Pu–Pu pairs at 6.12 Å", "energy_meV_per_magnetic_atom": -56}, {"order": "spins opposed in all of the Fe–Fe pairs at 3.19 Å, 2/3 of the Fe–Pu pairs at 3.80 Å and 1/3 of the Pu–Pu pairs at 6.12 Å", "energy_meV_per_magnetic_atom": -55}, {"order": "the ground state's order (spins opposed in 1/3 of the Fe–Fe pairs at 3.19 Å, 2/3 of the Fe–Pu pairs at 3.80 Å and all of the Pu–Pu pairs at 6.12 Å)", "energy_meV_per_magnetic_atom": -54}, {"order": "Fe opposed to Pu (spins opposed in none of the Fe–Fe pairs at 3.19 Å, all of the Fe–Pu pairs at 3.80 Å and none of the Pu–Pu pairs at 6.12 Å)", "energy_meV_per_magnetic_atom": -46}, {"order": "parallel spins", "energy_meV_per_magnetic_atom": 0}]}, "structure": {"cell": {"a": 7.447, "b": 9.689, "c": 6.098, "beta": 112.26}, "sites": [["Fe", "2a", 0, 0, 0], ["Fe", "4c", 0.2272, 0.323, 0.5569], ["Pu", "2a", 0, 0.5347, 0], ["B", "2b", 0, 0.0504, 0.5], ["B", "2b", 0, 0.6026, 0.5], ["B", "4c", 0.2245, 0.2707, 0.0554], ["O", "2b", 0, 0.1929, 0.5], ["O", "2b", 0, 0.4603, 0.5], ["O", "4c", 0.071, 0.9786, 0.3547], ["O", "4c", 0.0862, 0.6692, 0.3661], ["O", "4c", 0.1712, 0.3403, 0.2171], ["O", "4c", 0.2096, 0.1311, 0.024], ["O", "4c", 0.2116, 0.85, 0.0878]], "relaxed_in": "r²SCAN+U (U = 2.5 eV on Fe)", "starting_structure": "a calculated one from the Alexandria database"}, "ground_state": {"method": "r²SCAN+U", "program": "dft", "energy_above_hull_meV_per_atom": 34}, "notes_on_the_results": {"notes": ["By their coarse meshes of k-points, the list's energies can be several meV off.", "The runs in the list of orders had another structure, spin state or filling of the orbitals than the ground state, so their energies don't measure the coupling of its spins.", "The crystal's relaxation began in space group R32 with 20 atoms in the primitive cell, and didn't keep that symmetry.", "Spins are opposed in all of the Fe2–Fe2 pairs at 3.19 Å and in none of the Fe1–Fe2 pairs at 3.20 Å. The pairs that O bridges at over 140° are Pu–O–Pu at 6.10 Å (153°), all opposed.", "This is the lowest state found from 11 collinear starts. The list's distances and energies, per Fe or Pu atom, are from rougher runs with fewer k-points, on the structure to which parallel spins first relaxed. With the two compared states relaxed and with the full k-points, this state lies 26 meV per Fe or Pu atom below parallel spins. The order that is lowest in the list has no final run to set against this one, so the pattern of the opposed spins is in doubt. The list leaves out further states, from −54 up.", "Parallel spins gain 35 meV per Fe or Pu atom by a distortion that changes the crystal's symmetry, to which an opposed order led, and the comparison allows for that. Much of that gain may come from another filling of the f orbitals, and not from the atoms' moves.", "A run that starts from free atoms' orbitals, with high parallel spins, ends instead in a metal. That lies 7 meV per atom above the lowest state that a search of the orbitals finds, with both on a starting guess that a learned potential had relaxed and DFT hadn't."]}}